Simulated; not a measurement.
{"what": "the Al 2p XPS line, atom by atom", "series": ["the Al 2p line in this stack, by the atom's bonds and depth, with typical atoms of the commonest and the most unlike bondings"], "stack": "Al-doped HfO₂/SiO₂ on Si(001)", "model": "The clean cell has 290 atoms and is 10.9 × 10.9 Å in the plane. It repeats 16 Å of Si, 6 Å of amorphous SiO₂, 11 Å of amorphous HfO₂ and 5 Å of amorphous SiO₂, with no vacuum. The cell is a periodic stack of 16 Å of Si(001), at its own r²SCAN lattice in the plane, and 11 Å of amorphous HfO₂, of about 9.2 g/cm³, with 6 Å of amorphous SiO₂ between them on each side. Two Al atoms (1.7×10¹⁴ cm⁻²) lie at each interface of the SiO₂ with the HfO₂, as a dipole layer. The channel's two faces have 24 Si–O and 4 Si–H bonds, and 2 Si–Si between their own atoms. The film has just enough oxygen to close every shell. The learned potentials NEP89 and PET-MAD melted the film and cooled it over about 160 ps, with restraints that kept the faces' chosen bonds, the layers and a small dipole, and kept it from crystallising. It was chosen from several such quenches for a clean gap and a weak field in the channel, in r²SCAN. r²SCAN made and undid 24 defects in it, to let it settle, and relaxed its atoms and its period. A real interface has many local structures, and this is only one model.", "method": "XPS binding energies by ΔSCF in VASP 6.6.1, with plane waves to 420 eV and PAW potentials, in the screened hybrid HSE06, the meta-GGA r²SCAN and the GGA PBEsol, each self-consistent. A binding energy is the total energy with one core electron taken from one atom, less the ground state's, with the atoms held. The valence electrons relax about the hole. The hole is spherical and has no spin, and the other core electrons are frozen, so there are no multiplets, spin–orbit splittings, satellites or widths. The structures were relaxed beforehand in our DFT code's HSE06. The runs have the one k-point (¼, ¼, ¼). The electron leaves the cell, and the hole's periodic images are removed by this study's own solution of Komsa and Pasquarello's model, with the layers' calculated optical permittivities. That leaves a lone hole at its nearest interface, with the thick layer on each side going on for ever, and with any layer of under 8.5 Å between them as it is. No layer has free carriers. The PAW files are Al_GW, H, Hf_sv_GW, O and Si_GW. VASP's warning from BRMIX comes once, as a charged cell's run starts from neutral atoms' densities, and is harmless there. Where mixing didn't settle, a run went on by direct minimisation, and any error from FEXCP is that first try's.", "known_errors": "Against measurements, this study's HSE06 values (r²SCAN's at metals) were off on average by 0.32 eV (28.4%) in 55 shifts of atoms at interfaces or defects (with the right sign in 50 of the 51 of 0.3 eV or more), 0.33 eV (12.1%) in 16 shifts between layers (with the right sign in 16 of the 16 of 0.3 eV or more) and 0.42 eV (42% of a typical shift of 1 eV) in 38 lines counted from another element's or from a metal's Fermi level. Our marks are 25% with nine right signs in ten for each of the first two groups, and 0.5 eV for the third. By those, the first misses. Without GeO₂'s values, whose miss led us to change Ge's PAW file, the first group was 0.29 eV (26.6%) off, and the first misses. 49 more measured values have no calculated one. A measured peak's assignment to a bonding is itself often inferred, and some were measured on another shell, as Ga's and Ge's 3d. As a test of the frozen core, HSE06's shifts between gas molecules were set against all-electron ΔSCF in PySCF: Al 2p was, on average over 2 shifts, 0.15 eV (12%) off. In r²SCAN, a cell of twice the area moved six shifts in three clean stacks by up to 0.04 eV (4% of a shift of 1 eV), and a 4 × 4 mesh of k-points by up to 0.01. A shift between two layers includes this model's interface dipole. Its error can only be judged from the band offsets, which have the functional's own error too.", "notes": ["A hole and its periodic images can pull an empty level under the filled ones, and the lowest state then has electrons in that level, which sudden photoemission need not put there. Where that happened or was likely, or the run didn't settle, the value is instead that of the state which direct minimisation reaches from the ground state's orbitals, with no empty bands, of which VASP warns. That is so in PBEsol for Al239, and in r²SCAN and PBEsol for Al198 and Al166."], "conventions": "Each binding energy is calculated as a difference from the same line in a gas, and put on an absolute scale by the measured Al 2p at 79.33 eV in Al(C₅H₇O₂)₃ (as given in Schaaf, Lawrence Berkeley Laboratory preprint LBL-4176, 1975, on an old scale that is probably about 0.2 eV low). A shift uses no measured value. The valence edge of Si is its bulk's, at the layer's middle in the clean stack, in each functional's own bands, and a crystal's includes spin–orbit coupling. Its distance from this cell's last filled level is our DFT code's, with r²SCAN's for PBEsol. A measurement from the Fermi level is higher by that level's height over the edge. An IAO charge is an atom's charge in our DFT code's intrinsic atomic orbitals, in HSE06, without the hole. Atoms keep their numbers in the clean stack. A depth counts from the plane that divides two layers, which an interface's own atoms can lie on either side of. Interface 1 is the upper (001) face of Si under SiO₂. Interface 2 is the first interface of SiO₂ with HfO₂. Interface 3 is the second interface of SiO₂ with HfO₂. Interface 4 is the lower (001) face of Si under SiO₂.", "atoms_with_a_hole": [{"atom": "Al239", "place": "0.6 Å into the amorphous HfO₂ from interface 2", "bonds_angstrom": {"O237": 1.702, "O148": 1.764, "O131": 1.801, "O195": 1.848}, "iao_charge": 1.31, "Al 2p binding energy from the valence edge of Si, eV": {"HSE06": 75.29, "r²SCAN": 75.5, "PBEsol": 75.61}}, {"atom": "Al198", "place": "1.7 Å into the amorphous HfO₂ from interface 2", "bonds_angstrom": {"O139": 1.798, "O254": 1.813, "O140": 1.818, "O174": 1.827, "O124": 2.055}, "iao_charge": 1.23, "Al 2p binding energy from the valence edge of Si, eV": {"HSE06": 75.13, "r²SCAN": 75.36, "PBEsol": 75.45}}, {"atom": "Al166", "place": "0.9 Å into the amorphous HfO₂ from interface 3", "bonds_angstrom": {"O191": 1.727, "O234": 1.799, "O275": 1.816, "O277": 1.819}, "iao_charge": 1.32, "Al 2p binding energy from the valence edge of Si, eV": {"HSE06": 75.7, "r²SCAN": 75.9, "PBEsol": 75.97}}], "median minutes for one hole on 32 CPUs, with each functional starting from the last one's orbitals": {"PBEsol": 2.3, "r²SCAN": 6.5, "HSE06": 69.5}, "run_times": ["single points of the ground state in VASP, in PBEsol, then r²SCAN, then HSE06 (290 atoms): 4,934 s on 32 vCPUs (AMD EPYC).", "single points with a core hole in VASP, in PBEsol, then r²SCAN, then HSE06, 3 runs (290 atoms): 4,589 to 9,711 s each on 32 vCPUs (AMD EPYC).", "single points with a core hole and no empty bands in VASP, from PBEsol's ground state, in PBEsol, then r²SCAN, 2 runs (290 atoms): 779 to 992 s each on 32 vCPUs (AMD EPYC).", "single points with a core hole and no empty bands in VASP, from PBEsol's ground state, in PBEsol (290 atoms): 544 s on 32 vCPUs (Intel Xeon)."]}